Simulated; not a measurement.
{"formula": "CaCuZnGa2", "space_group": "I-4m2", "property": "Bader charges", "method": {"name": "r²SCAN, with Bader's analysis of the density", "program": "our DFT code", "known_error": "In our tests on over 100 crystals, our DFT code's and VASP's mean charges of an element differed by 0.01 e in the median, and by about 0.3 e at most, in perchlorates, where our DFT code's match a calculation with all the electrons."}, "notes": ["A Bader charge is not an oxidation state: in a salt it's usually smaller, and in an alloy it also counts how the atoms share the space.", "Our own script averages the atoms' charges, and gives any maximum of the density on a bond between two like atoms of a non-metal or metalloid to those atoms.", "Electrons between the atoms, as in an electride, count as an atom's unless the density has a maximum there."], "values": {"mean_charges_e": {"Ca": 1.4, "Cu": -0.38, "Zn": -0.16, "Ga": -0.43}, "mean_basin_volumes_Å3": {"Ca": 14.2, "Cu": 17.5, "Zn": 17.4, "Ga": 20.9}}, "structure": {"cell": {"a": 4.2, "c": 10.3}, "sites": [["Ca", "2a", 0, 0, 0], ["Cu", "2c", 0, 0.5, 0.25], ["Zn", "2d", 0, 0.5, 0.75], ["Ga", "4e", 0, 0, 0.3782]], "relaxed_in": "r²SCAN", "starting_structure": "a calculated one from the Alexandria database"}, "ground_state": {"method": "r²SCAN", "program": "our DFT code", "energy_above_hull_meV_per_atom": 41, "magnetic_order": "none"}, "run_times": {"this_property": ["Our DFT code, r²SCAN single point with Bader charges (5 atoms, 972 k-points): 12 s on 4 vCPUs (AMD EPYC)."]}}